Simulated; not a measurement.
{"formula": "Ca2Hf7O16", "space_group": "R-3", "property": "barrier to an ion's migration", "of": {"ion": "Ca", "charge": 2, "mechanism": "vacancy", "path": "the easiest"}, "method": {"name": "HSE06 in a supercell, on paths from nudged elastic bands in the learned potential PET-MAD", "program": "The DFT code, with UPET 0.3.1 and ASE 3.30 for the paths", "known_error": "In our tests on 21 barriers of charged defects in insulators, nearly all of them vacancies, HSE06 missed the measured one by 0.16 eV on average and was too low in 17, where r²SCAN missed by 0.13 eV."}, "notes": ["The barrier is the least energy, above the lowest form of one isolated vacancy, at which the hops that were found join into an endless path. The energy to make the vacancy, its binding to other defects, and zero-point motion are left out.", "The supercell has 100 atoms and repeats every 11.4 Å, with the crystal's lattice held. The vacancy is made by removing Ca²⁺, against a uniform background charge, so no polaron goes with it. The lattice is r²SCAN's, and HSE06's own could give another barrier. The potential has no notion of charge, so its own energies may be those of another charge.", "The potential's own figures and the size corrections come from structures that the learned potential PET-MAD relaxed and DFT didn't. The potential was trained on r²SCAN, and has no notion of charge.", "Each energy has its own size correction, for the strain between the defect and its periodic copies, which the potential finds in a cell of 200 atoms. By a sum over point charges, the charge's interaction with its copies makes the barrier too high by about 0.5 eV divided by the static permittivity, which wasn't calculated.", "HSE06 samples the supercell's whole zone with one special k-point.", "The search follows a limited number of forms and hops, and can miss a lower path.", "Fixed settings of the search for hops, unless a run says otherwise: BFGS relaxes the defect's forms to 0.015 eV/Å or for 150 steps, whichever comes first. Each hop is first relaxed halfway along, in up to 5 of the roomiest ways past the atoms in between. Only hops that may bear on a barrier, and a few more, get a band, by one of those ways. Another way gets one only if its middle lies below that band's top, so a lower way can be missed. A band starts with 5 to 9 images between its ends, and has springs of 1 eV/Å² and the improved tangent. FIRE moves it to 0.3 eV/Å or for 25 steps, and then, with its top image climbing and looser limits for the others, to 0.04 eV/Å or for 80 steps. A band that passes a resting place is split there. A top image that hasn't settled is then moved on its own, by BFGS. A hop is given up if its ends relax to other places, if over 0.12 eV/Å is left on its top image, or if an atom jumps over 2.2 Å between images. In a larger cell BFGS relaxes each form and saddle to 0.01 eV/Å or for 110 steps, with a saddle kept from moving along its band. Any band still running 120 minutes into the search is stopped, and so is any relaxation at 180 minutes.", "Fixed settings of DFT's correction of a hop: it takes up to 10 quasi-Newton steps, which start from the potential's force constants and move no atom over 0.2 Å. They end once the next is predicted to change the energy by under 0.02 eV, or 0.06 after the last that is allowed, and that change is added. A saddle whose first forces reach 0.15 eV/Å (rms) is also tested by a step off it, if any step is left. HSE06 takes its own such steps after the semilocal functional's, from that one's geometry and force constants wherever it has settled the cell.", "The values leave out spin–orbit coupling.", "The remaining notes are on the crystal's structure and ground state.", "The gap in r²SCAN is typically 20 to 30% too narrow, by our tests."], "values": {"barrier_eV": 1.26, "path_crosses_the_crystal": "in the ab plane", "hops_calculated_in_DFT": [{"between": "two Ca sites", "length_Å": 3.65, "direction": "along ⟨1 −1 0⟩", "saddle_above_the_lowest_form_eV": 1.26}], "neighbours_of_the_moving_ion": {"at_the_limiting_saddle": "3 O at 2.19 to 2.39 Å, 3 more O at 2.60 to 2.78 Å and 3 Hf at 3.04 to 3.50 Å", "nearest_other_atom_there": "O at 3.34 Å", "nearest_O_there_had_they_not_moved": "1.78 to 2.46 Å", "nearest_O_when_it_is_on_its_lattice_site": "8 at 2.45 to 2.55 Å"}, "size_correction_in_the_barrier_eV": -0.01, "by_the_learned_potential_alone": {"barrier_eV": 1.25, "energies_along_the_limiting_hop_without_size_correction_eV": [0.01, 0.17, 0.5, 1.02, 1.26, 1.03, 0.51, 0.15, 0.0], "limiting_hop_bows_by_Å": 0.5}}, "structure": {"cell": {"a": 6.327, "c": 26.355}, "sites": [["Ca", "6c", 0, 0, 0.3333], ["Hf", "3a", 0, 0, 0], ["Hf", "18f", 0.0016, 0.3725, 0.8859], ["O", "6c", 0, 0, 0.238], ["O", "6c", 0, 0, 0.4263], ["O", "18f", 0.0076, 0.2882, 0.9596], ["O", "18f", 0.0135, 0.2876, 0.1361]], "relaxed_in": "r²SCAN", "starting_structure": "a calculated one from the Materials Project"}, "ground_state": {"method": "r²SCAN", "program": "dft", "energy_above_hull_meV_per_atom": 3, "magnetic_order": "none"}, "notes_on_the_results": {"notes": ["For the vacancy, DFT's energy is that of a structure which the potential relaxed and DFT didn't, since DFT's forces on it were already small.", "For comparison, r²SCAN by the DFT code puts the limiting saddle 1.29 eV above the same form of the vacancy, with the same correction for the cell's size, where HSE06 has 1.26. r²SCAN's forces were already small for the vacancy and the saddle, which it left as the potential had relaxed them.", "On the vacancy as the potential had relaxed it, HSE06 found forces of 0.05 eV/Å (rms), for which the change from relaxing, under 0.02 eV, was only estimated. On the saddle as the potential had relaxed it, HSE06 found forces of 0.06 eV/Å (rms), and took 1 step, which moved atoms by up to 0.04 Å.", "In the supercell the potential has 1.26 eV for the saddle that limits its own easiest path, and on the same structures, with no atom moved, a second potential, PET-OMat, has 1.18 eV."]}, "run_times": {"this_property": ["HSE06 single point, 4 runs: from 17 s (25 atoms, 2×2×2 k-mesh) to 2.1 min (99 atoms, 1 k-point, charged cell) on 16 vCPUs (AMD EPYC), summing to 6.0 min.", "r²SCAN single point, 3 runs: from 10 s (25 atoms, 2×2×2 k-mesh) to 50 s (99 atoms, 1 k-point, charged cell) on 4 vCPUs (AMD EPYC), summing to 1.8 min.", "The learned potential PET-MAD, relaxations and nudged elastic bands for a vacancy's hops, then single points of the smaller cell in PET-OMat (99 atoms, at least 1 path, minima and saddles relaxed again with 199 atoms): 3.5 min on 16 vCPUs (AMD EPYC).", "The learned potential PET-MAD, finite-difference Hessian to precondition DFT's steps, 2 runs (99 atoms): 2.1 to 2.2 min each on 4 vCPUs (AMD EPYC).", "Together these used 2.9 vCPU-hours."]}}